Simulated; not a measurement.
{"formula": "Ba2Sr8Ni", "space_group": "P-1", "property": "magnetic moments under pressure", "method": {"name": "r²SCAN, from cells of slightly less and more volume with the shape and atoms relaxed, at 0 K", "program": "dft", "known_error": "In our tests of r²SCAN on three strongly magnetic metals, the net moment's fall with pressure was within 12% of the measured one in two of them, but three times too small in YFe₂, and in 29 crystals whose d ln m/d ln V was 1 or more, another meta-GGA found no magnetic order in half, and typically differed by a factor of two in the rest."}, "notes": ["The remaining notes are on the crystal's structure and ground state.", "r²SCAN can give a metal moments that are too large, or that the real one lacks, and can choose the wrong order."], "caution": "Some of these results are doubtful; see the notes after them.", "values": {"log_moment_slope_with_log_volume": -0.06, "hydrostatic_bulk_modulus_GPa": 11.7}, "structure": {"cell": {"a": 7.54, "b": 7.523, "c": 11.542, "alpha": 71.14, "beta": 83.85, "gamma": 71.29}, "sites": [["Ba", "2i", 0.2501, 0.4495, 0.6011], ["Sr", "2i", 0.2409, 0.2374, 0.0029], ["Sr", "2i", 0.2424, 0.6638, 0.1878], ["Sr", "2i", 0.2427, 0.8529, 0.8089], ["Sr", "2i", 0.2503, 0.0559, 0.3962], ["Ni", "1a", 0, 0, 0]], "relaxed_in": "r²SCAN", "starting_structure": "a guess, made by putting other elements into another crystal's structure, and relaxing or resizing it with learned potentials"}, "ground_state": {"method": "r²SCAN", "program": "dft", "energy_above_hull_meV_per_atom": 15, "magnetic_order": "ferromagnetic"}, "notes_on_the_results": {"notes": ["With 2% less and more volume (steps of 0.02 in ln V), and the shape and atoms relaxed, in the same magnetic order, the pressure changes by +0.24 and −0.23 GPa, which is a bulk modulus of 11.7 GPa. Each 1% of volume changes a by 0.35%, b by 0.33% and c by 0.33%, and the angles too.", "The integral of the spin density's size, which is 0.43 μB per atom, changes by +0.07% when squeezed and by −0.18% when stretched, so d ln m/d ln V is −0.06. The net moment changes by +0.040 and −0.041 μB per formula unit.", "Its elastic constants didn't settle whether the structure is mechanically stable, and these results are for it with its symmetry kept."]}, "run_times": {"this_property": ["r²SCAN relaxation in a fixed cell, 11 runs (11 atoms, 168 k-points, spin-polarised): from 2.3 min (1 step) to 5.0 min (3 steps) on 16 vCPUs (AMD EPYC), summing to 42 min."]}}